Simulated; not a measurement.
{"formula": "Ba6Ge2NH", "space_group": "P2_1/c", "property": "electric field gradients and quadrupole couplings", "method": {"name": "r²SCAN+rVV10", "program": "dft", "known_error": "In our tests on 74 crystals, 83 quadrupole couplings of various elements lay typically 10% from the measured ones, and within 25% four times in five, though small ones can be far off."}, "notes": ["The gradients are for atoms at rest. Vzz is the tensor's principal value of largest size. A coupling is the size of eQVzz/h, for the isotope's tabulated quadrupole moment Q (Stone, IAEA, INDC(NDS)-0833, 2021). A site's number counts its element's sites in the structure's order.", "Our tests had no ²H, and no ¹⁴N in a molecule. Where water or a CH₃, NH₃ or NH₄ group turns, a measured coupling is an average, and can be far smaller."], "caution": "Some of these results are doubtful; see the notes after them.", "values": {"sites": {"Ba1": {"Vzz_1e21_V_per_m2": -8.74, "asymmetry": 0.94, "isotope": "137Ba", "quadrupole_coupling_size_MHz": 49.9, "highest_NQR_line_MHz": 28.3}, "Ba2": {"Vzz_1e21_V_per_m2": 9.69, "asymmetry": 1.0, "isotope": "137Ba", "quadrupole_coupling_size_MHz": 55.3, "highest_NQR_line_MHz": 31.9}, "Ba3": {"Vzz_1e21_V_per_m2": 7.77, "asymmetry": 0.88, "isotope": "137Ba", "quadrupole_coupling_size_MHz": 44.3, "highest_NQR_line_MHz": 24.8}, "Ge": {"Vzz_1e21_V_per_m2": 3.1, "asymmetry": 0.73, "isotope": "73Ge", "quadrupole_coupling_size_MHz": 14.7, "highest_NQR_line_MHz": 2.34}, "N": {"Vzz_1e21_V_per_m2": -0.23, "asymmetry": 0.59, "Vzz_axis": "at 36° to its shortest bond (to Ba)", "isotope": "14N", "quadrupole_coupling_size_MHz": 0.113, "highest_NQR_line_MHz": 0.101}, "H": {"Vzz_1e21_V_per_m2": 0.008, "asymmetry": 0.61, "isotope": "2H", "quadrupole_coupling_size_MHz": 0.0006, "highest_NQR_line_MHz": 0.0005}}}, "structure": {"cell": {"a": 7.594, "b": 7.769, "c": 13.252, "beta": 124.88}, "sites": [["Ba", "4e", 0.1563, 0.0196, 0.2405], ["Ba", "4e", 0.2394, 0.715, 0.0428], ["Ba", "4e", 0.3291, 0.1982, 0.0456], ["Ge", "4e", 0.2641, 0.0469, 0.7492], ["N", "2a", 0, 0, 0], ["H", "2d", 0.5, 0, 0.5]], "relaxed_in": "r²SCAN+rVV10", "starting_structure": "a calculated one from the Alexandria database"}, "ground_state": {"method": "r²SCAN+rVV10", "program": "dft", "energy_above_hull_meV_per_atom": 0, "magnetic_order": "none"}, "notes_on_the_results": {"notes": ["By Löwdin's projections, N's p orbital along the axis of Vzz holds 1.38 electrons, and the two across it 1.38 each on average. These counts move charge from anions to cations, so they compare only between sites with like neighbours, and to about 0.03 electron. In our tests an imbalance of under 0.2 electron followed the gradient poorly.", "Where the asymmetry is near 1, Vzz's sign and axis say little.", "The remaining notes are on the crystal's structure and ground state.", "At its size, the gap in r²SCAN+rVV10 is typically 20 to 40% too narrow, by our tests, and can be under half the real one."]}, "run_times": {"this_property": ["r²SCAN+rVV10 single point with electric field gradients (20 atoms, 72 k-points): 21 s on 16 vCPUs (Intel Xeon).", "r²SCAN+rVV10 single point (20 atoms, 72 k-points): 33 s on 16 vCPUs (Intel Xeon).", "Together these used 14 vCPU-minutes."]}}